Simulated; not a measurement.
{"formula": "CdInAsS", "space_group": "R3m", "property": "point defect", "of": {"defect": "Cd vacancy"}, "method": {"name": "HSE06 supercell at one k-point, with the atoms held where r²SCAN+rVV10 left them after a search in PBEsol, and corrected for its size", "program": "VASP 6.6.1, with our DFT code for the band gap and the permittivities, and pydefect 0.10.1 for the correction", "known_error": "This sort of defect wasn't checked systematically, but donors' levels deeper than 0.1 eV were 0.3 eV from measured ones on average, and anion vacancies' 0.5 eV; it binds localised holes less deeply than our study in r²SCAN, by up to 2 eV in the widest gaps."}, "notes": ["Charges from +2 to −2 were calculated, in a supercell of 48 atoms whose images lie 11.2 Å apart. There, at one mean-value k-point, away from Γ, VASP relaxed 23 defect structures with PBEsol, and then, with r²SCAN+rVV10, the best at each charge that the defect held. A relaxation stops, often at its first step in the second functional, once it is predicted to gain under 4 meV more in the first or 8 meV in the second, and that gain is counted. One that runs out of steps may have up to 50 meV left. The size correction (after Kumagai and Oba) uses a static permittivity of 11.4 to 12.4 by axis.", "At a charge of 0 or above, the vacancy's holes can bond the anions around it in many ways. So further starting structures brought those anions together, or moved one towards the empty site. The most promising new structures, if any, were also relaxed in r²SCAN+rVV10, and count where it finds them clearly lower. A still lower one isn't ruled out."], "caution": "Some of these results are doubtful; see the notes after them.", "structure": {"cell": {"a": 4.232, "c": 20.628}, "sites": [["Cd", "3a", 0, 0, 0], ["In", "3a", 0, 0, 0.4981], ["As", "3a", 0, 0, 0.8733], ["S", "3a", 0, 0, 0.3753]], "relaxed_in": "r²SCAN+rVV10", "starting_structure": "a calculated one, made by putting other elements into a structure from the Materials Project or the Crystallography Open Database and relaxing it with the learned potential PET-OMat"}, "values": {"host_band_gap_eV": 0.91, "stable_charges": [0, -1, -2], "further_charges_may_be_stable": true, "transition_levels": [{"charges": "0/-1", "above_valence_band_eV": null, "below_conduction_band_eV": null}, {"charges": "-1/-2", "above_valence_band_eV": 0.48, "below_conduction_band_eV": 0.44}]}, "ground_state": {"method": "r²SCAN+rVV10", "program": "our DFT code", "energy_above_hull_meV_per_atom": 20, "magnetic_order": "none"}, "notes_on_the_results": {"notes": ["VASP then ran HSE06 on two of the defect's structures and on the perfect cell, with the atoms held. Those are the states that were stable in r²SCAN or might become so, and the hybrid hasn't tested any other charge. The valence-band top is the perfect cell's highest level, moved by r²SCAN's step from its k-point to the true top, and the gap of 0.9 eV is HSE06's by our DFT code.", "As the Fermi level rises through the gap, the defect's charge goes from 0 to −1, then −2. (0/−1) isn't settled: at a charge of 0, a further hole may well be held like the one before it, but this method can't show by how much. (−1/−2) lies 0.48 eV above the valence-band top and 0.44 eV below the conduction-band bottom. It isn't known whether the defect can turn positive.", "Counting from the valence-band top, the study from r²SCAN+rVV10's energies, in the same gap, has (0/−1) not settled; (−1/−2) at 0.54 eV. That study's energy at a charge of −1 isn't plain r²SCAN's, whose self-interaction tends to spread a carrier. The trapped hole's energy is taken from its orbital, as calculated in the same structure without that carrier.", "At a charge of −2, its 3 nearest S (at first 2.59 Å away) move about 0.05 Å inwards, and its nearest As (at first 2.61 Å away) moves about 0.4 Å inwards. At a charge of −1, with one unpaired electron and 77% of the atoms' spin on one As, its 3 nearest S (at first 2.59 Å away) move about 0.1 Å inwards, and its nearest As (at first 2.61 Å away) moves about 0.15 Å outwards.", "With self-interaction taken out, the study in r²SCAN traps a hole 0.54 eV from the valence-band top, at a charge of −1. Methods can differ by half an eV or more on such a carrier, even on one structure.", "The remaining notes are on the crystal's structure and ground state.", "At its size, the gap in r²SCAN+rVV10 is typically 20 to 40% too narrow, by our tests, and can be under half the real one."]}, "run_times": {"this_property": ["Our DFT code, r²SCAN single point, 2 runs (4 atoms): 3 s (108 k-points) and 4 s (392 k-points) on 4 vCPUs.", "Our DFT code, r²SCAN single point with band energies, 4 runs (4 atoms, 242 k-points): from 5 s (bands at 19 k-points) to 9 s (bands at 150 k-points) on 4 vCPUs (Intel Xeon), summing to 28 s.", "Our DFT code, HSE06 single point with band energies (4 atoms, 196 k-points, bands at 1 k-point): 35 s on 16 vCPUs (AMD EPYC).", "Our DFT code, r²SCAN single point with band energies (4 atoms, 196 k-points, bands at 4 k-points): 7 s on 4 vCPUs (AMD EPYC).", "Our DFT code, r²SCAN DFPT Γ-point phonons, permittivity and Born charges with their ground state (4 atoms, 392 k-points, further k-points of its own for the field's response): 40 s on 16 vCPUs (AMD EPYC).", "pydefect, finite-size charge corrections, 24 runs: 2 to 4 s each on 4 vCPUs (AMD EPYC), summing to 53 s.", "Its runs, timed or not, include those on the perfect crystal, and the semilocal search for the defect's structures."]}}